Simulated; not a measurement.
{"formula": "La4GeSe3", "space_group": "I4/mmm", "property": "plasma frequency and Fermi velocity", "method": {"name": "r²SCAN+rVV10", "program": "The DFT code and BoltzTraP2 26.3.1", "known_error": "In our tests on 28 metals, its plasma frequencies missed the measured ones by 13% in the median and were mostly too high, most of all in the magnets Fe and FeSn, at 1.7 and 2.6 times the measured."}, "notes": ["BoltzTraP2 interpolated the bands from 288 irreducible k-points. The sums over the Fermi surface are at 300 K, without spin–orbit coupling. The plasma frequency is Drude's, unscreened. All electrons are taken to have one mean free path λ, which isn't calculated. Correlations that make electrons heavier are left out."], "values": {"plasma_frequency_eV": 3.75, "rms_fermi_velocity_1e5_m_per_s": 6.2, "resistivity_times_mean_free_path_1e-16_ohm_m2": 22.4, "lowest_plasma_frequency_eV": 3.46, "highest_plasma_frequency_eV": 3.88, "resistivity_times_mean_free_path_along_best_axis_1e-16_ohm_m2": 21.1, "resistivity_times_mean_free_path_along_worst_axis_1e-16_ohm_m2": 25.4}, "structure": {"cell": {"a": 6.123, "c": 12.289}, "sites": [["La", "4c", 0, 0.5, 0], ["La", "4e", 0, 0, 0.2456], ["Ge", "2a", 0, 0, 0], ["Se", "2b", 0, 0, 0.5], ["Se", "4d", 0, 0.5, 0.25]], "relaxed_in": "r²SCAN+rVV10", "starting_structure": "a calculated one from the Alexandria database"}, "ground_state": {"method": "r²SCAN+rVV10", "program": "dft", "energy_above_hull_meV_per_atom": 0, "magnetic_order": "none"}, "notes_on_the_results": {"notes": ["The plasma frequency is 3.88 eV in the ab plane and 3.46 along c, with a root mean square of 3.75. On their own k-mesh, these sums have 0.40 states per eV and atom at the Fermi level.", "The resistivity times λ is 21.1 × 10⁻¹⁶ Ω m² in the ab plane and 25.4 along c, with a harmonic mean of 22.4."]}, "run_times": {"this_property": ["r²SCAN+rVV10 single point with band energies (8 atoms, 200 k-points, bands at 46 k-points): 22 s on 4 vCPUs (AMD EPYC).", "r²SCAN+rVV10 single point with band energies, 4 runs (8 atoms, 200 k-points): from 14 s (bands at 100 k-points) to 23 s (bands at 320 k-points) on 16 vCPUs (AMD EPYC), summing to 78 s.", "BoltzTraP2, band interpolation and Boltzmann transport, 3 runs (8 atoms, 4 bands): from 6 s (46 irreducible k-points) to 8 s (288 irreducible k-points) on 4 vCPUs (Intel Xeon), summing to 21 s.", "Together these used 24 vCPU-minutes."]}}